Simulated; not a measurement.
{"formula": "ZrO2", "space_group": "Pca2_1", "property": "point defect", "of": {"defect": "Si on O's site", "site": ["O", "4a", 0.1342, 0.4323, 0.3582]}, "method": {"name": "r²SCAN supercell at one k-point, searched from several starting structures in PBEsol, corrected for its size, and set against HSE06's band edges, with the energies of the states that are stable or nearly so from a larger supercell of 192 atoms", "program": "VASP 6.6.1, with our DFT code for the band edges and the permittivity, and pydefect 0.10.1 for the correction", "known_error": "This sort of defect wasn't checked systematically, but donors' levels deeper than 0.1 eV were 0.4 eV from measured ones on average, and anion vacancies' 0.6 eV; formation energies were 0.5 eV off for Schottky and Frenkel pairs, nearly all in halides, and a like calculation of neutral oxygen vacancies was 0.8 eV off; those tests had no larger supercell."}, "notes": ["The remaining notes are on the crystal's structure and ground state.", "The gap in r²SCAN is typically 20 to 30% too narrow, by our tests."], "caution": "Some of these results are doubtful; see the notes after them.", "structure": {"cell": {"a": 5.287, "b": 5.073, "c": 5.098}, "sites": [["Zr", "4a", 0.0306, 0.2336, 0], ["O", "4a", 0.1342, 0.4323, 0.3582], ["O", "4a", 0.2294, 0.9637, 0.7512]], "relaxed_in": "r²SCAN", "starting_structure": "a calculated one from the Materials Project"}, "values": {"host_band_gap_eV": 5.5, "stable_charges": [4, 2, 1, 0, -2], "further_charges_may_be_stable": true, "transition_levels": [{"charges": "+4/+2", "above_valence_band_eV": 3.4, "below_conduction_band_eV": 2.09}, {"charges": "+2/+1", "above_valence_band_eV": 3.84, "below_conduction_band_eV": 1.65}, {"charges": "+1/0", "above_valence_band_eV": 3.87, "below_conduction_band_eV": 1.62}, {"charges": "0/-2", "above_valence_band_eV": 4.45, "below_conduction_band_eV": 1.04}], "formation_energy_with_fermi_level_at_valence_band_top_eV": {"+4": -8.97, "+3": -5.32, "+2": -2.16, "+1": 1.68, "0": 5.55, "-1": 10.22, "-2": 14.46}, "formation_energy_with_fermi_level_in_mid_gap_eV": null, "growth_for_these_energies": {"favours_the_defect": "most", "chemical_potentials_from_elements_at_0_K_eV": {"Si": -0.07, "O": -4.64}, "in_equilibrium_with": ["solid ZrSi from the Materials Project", "solid ZrSiO₄ from the Materials Project"]}, "unpaired_electrons": {"+4": 0, "+2": 0, "+1": 1, "0": 0, "-2": 0}, "capture_of_a_carrier": {"charge_before": 2, "captures": "hole", "zero_phonon_line_eV": 3.16, "relaxation_energy_eV": 1.07, "mean_phonon_energy_meV": 58, "huang_rhys_factor": 18.4, "classical_barrier_to_nonradiative_capture_eV": 1.01, "emission_peak_if_radiative_eV": 2.09, "emission_width_at_300_K_eV": 0.65}}, "ground_state": {"method": "r²SCAN", "program": "our DFT code", "energy_above_hull_meV_per_atom": 17, "magnetic_order": "none"}, "notes_on_the_results": {"notes": ["Charges from +4 to −2 were calculated, in a supercell of 96 atoms whose images lie 10.6 Å apart. There, at one mean-value k-point, away from Γ, VASP relaxed 103 defect structures with PBEsol, and then, with r²SCAN, the best at each charge that the defect held. A relaxation stops, often at its first step in the second functional, once it is predicted to gain under 4 meV more in the first or 8 meV in the second, and that gain is counted. One that runs out of steps may have up to 50 meV left. The size correction (after Kumagai and Oba) uses a static permittivity of 22 to 28 by axis. Each of two sites of O had its own search through the charges. The numbers here are for the site O1, on which the defect costs least in r²SCAN, to within 0.05 eV, at a charge of 0.", "Aligned by the mean electrostatic potential, HSE06's valence-band top lies 0.73 eV below r²SCAN's, and its conduction-band bottom 0.38 eV above r²SCAN's, whose gap is 4.39 eV with the supercell's settings. Unless it is said below, a deep level stays put while those edges move, so its depth changes by that edge's shift.", "With r²SCAN, VASP also relaxed the states that are stable or nearly so in a larger supercell, of 192 atoms whose images lie 14.4 Å apart, and corrected them likewise. That changed their energies by +0.29 eV at +4, +0.11 eV at +3, +0.01 eV at +2, 0.00 eV at +1, −0.02 eV at 0, −0.02 eV at −1 and 0.00 eV at −2. The results include those changes, while the structures, the relaxation that follows a capture and any other state's energy are the first cell's. Counting from the valence-band top, the first cell alone gave (+4/+2) at 3.54 eV; (+2/+1) at 3.85 eV; (+1/0) at 3.89 eV; (0/−2) at 4.45 eV. A still larger cell might move (+4/+2) and the formation energy by up to as much again, either way.", "The level (+4/+2) takes more than one electron at once (negative U), and there the charge +3 lies 0.24 eV higher. The level (0/−2) takes more than one electron at once (negative U), and there the charge −1 lies 0.21 eV higher.", "At a charge of −2, it has 6 Zr at 2.42 to 2.93 Å and 6 O at 2.61 to 2.94 Å, where O had 3 Zr at 2.04 to 2.16 Å and 3 O at 2.54 to 3.00 Å, and lies 0.8 Å off the site. At a charge of 0, it has 1 O at 1.78 Å, where O had 3 Zr at 2.04 to 2.16 Å (of which 3 Zr are now 2.50 to 2.61 Å away), and lies 0.9 Å off the site. At a charge of +1, with one unpaired electron and 47% of the atoms' spin on one Zr, it has 2 O at 1.82 Å, where O had 3 Zr at 2.04 to 2.16 Å (of which 3 Zr are now 2.52 to 2.82 Å away), and lies 1.1 Å off the site. At a charge of +2, it has 2 O at 1.73 to 1.78 Å, where O had 3 Zr at 2.04 to 2.16 Å (of which 3 Zr are now 2.53 to 2.87 Å away), and lies 1.1 Å off the site. At a charge of +4, it has 4 O at 1.69 to 1.87 Å, where O had 3 Zr at 2.04 to 2.16 Å (of which 3 Zr are now 2.44 to 3.91 Å away), and lies 1.7 Å off the site.", "At a charge of +2 the defect can capture a hole from the valence-band top, which frees 3.16 eV. The atoms then move, by 4.3 amu^½ Å in mass-weighted distance, and give 1.07 eV to phonons, so the emission peaks at 2.09 eV. Of that relaxation, 0.35 eV is the correction for the cell's size, mostly for the ions' polarisation beyond it. The motion and its forces are only those within the cell. By the forces that set off that motion, the phonons' mean energy is 58 meV, and so the Huang–Rhys factor is 18. That makes the band 0.59 eV wide at half its height in the cold, and 0.65 eV at 300 K. The two states' parabolas cross 1.0 eV up, which is the classical barrier to capture without light. Any error in HSE06's gap passes into these energies. This capture is at the level (+3/+2), 3.16 eV above the valence-band top and 2.34 eV below the conduction-band bottom. That isn't among the levels above, since the state at a charge of +3 misses being stable by 0.24 eV where it comes nearest. In that state, with one unpaired electron and 33% of the atoms' spin on one Zr, it has 3 O at 1.69 to 1.83 Å, where O had 3 Zr at 2.04 to 2.16 Å (of which 3 Zr are now 2.67 to 3.08 Å away), and lies 1.5 Å off the site. Stiff modes rule the phonons' mean energy, so the Huang–Rhys factor is a lower bound. The hole is taken from its band's edge, though by this method it first traps itself in this crystal, by 0.52 eV, which would lower the zero-phonon line by as much. In our tests in GaN, this method's emission peaks were 0.15 to 0.9 eV too low.", "The levels on the other site are only for information, and are from r²SCAN's energies in the first supercell, counted from HSE06's valence-band top. On O2 it costs 0.16 eV less in mid-gap, and has (+4/+2) at 3.69 eV; (+2/+1) at 4.08 eV; (+1/−2) at 4.49 eV.", "These numbers aren't settled, and are only for information. In mid-gap the formation energy came out at 2.02 eV.", "O₂ is taken as no richer than at 1000 K and 1 bar, and all else is at 0 K. With the Fermi level less than 2.24 eV above the valence-band top its energy is below zero, so it would form until it had pushed the Fermi level back.", "The charge +1 is stable by only 0.02 eV, which is within this method's error, so it may not be stable at all. No charge more positive than +4 was calculated, though it may reach one, so a level may be missing, and the formation energy too high. Only the nearest neighbours are listed, so longer bonds may be left out. An element's sites are numbered in the order in which the structure lists them. HSE06 often makes so wide a gap too narrow, by a few tenths of an eV or, in the widest, by over 2 eV, so levels may lie further from one edge or both than is given, and one just inside the true gap may be missed. The edges' error also passes into the formation energies of charged states, and of those with a shallow or localised carrier.", "The functionals r²SCAN and HSE06 agree that this defect can turn positive (a donor level) or negative (an acceptor level), but not on its charges: in r²SCAN it is stable at a charge of +4, +2, +1, 0 and −2; in HSE06 at +4, +2, 0 and −2. A level counts here however deep it is, and needn't dope the crystal. Further charges may be stable in each. Of the levels that can be compared, (0/−2) differs most: r²SCAN and HSE06 put it 81% and 83% of the way up their gaps, and differ by 2% of the gap. These results aren't independent: the hybrid starts from r²SCAN's structures and spins and tries no other charge, and r²SCAN takes HSE06's band edges. The defect wasn't calculated in DD-RSH-CAM.", "The remaining notes are on the crystal's structure and ground state.", "The crystal lies 17 meV per atom above another structure of this formula, a measured one (COD 2300296) in space group P2_1/c."]}, "run_times": {"this_property": ["Our DFT code, r²SCAN single point (12 atoms, 72 k-points): 4 s on 4 vCPUs (AMD EPYC).", "Our DFT code, HSE06 single point with band energies (12 atoms, 36 k-points, bands at 8 k-points): 55 s on 16 vCPUs (Intel Xeon).", "Our DFT code, r²SCAN single point with band energies (12 atoms, 128 k-points, bands at 4 k-points): 6 s on 4 vCPUs (AMD EPYC).", "Our DFT code, r²SCAN DFPT Γ-point phonons, permittivity and Born charges with their ground state (12 atoms, 72 k-points, further k-points of its own for the field's response): 13 s on 16 vCPUs (AMD EPYC).", "pydefect, finite-size charge corrections, 99 runs: 2 to 4 s each on 4 vCPUs (AMD EPYC), summing to 4.9 min.", "Its runs, timed or not, include those on the perfect crystal, and any on an element, but not those behind its hull of competing phases."]}}